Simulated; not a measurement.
{"formula": "K3YBi2Te6", "space_group": "C2/m", "property": "electric field gradients and quadrupole couplings", "method": {"name": "r²SCAN+rVV10", "program": "dft", "known_error": "In our tests on 74 crystals, 83 quadrupole couplings of various elements lay typically 10% from the measured ones, and within 25% four times in five, though small ones can be far off."}, "notes": ["The gradients are for atoms at rest. Vzz is the tensor's principal value of largest size. A coupling is the size of eQVzz/h, for the isotope's tabulated quadrupole moment Q (Stone, IAEA, INDC(NDS)-0833, 2021, and for Bi arXiv:2503.19488). A site's number counts its element's sites in the structure's order. The gradients are calculated with harder PAW data than usual, which can change the gradients at elements other than Bi by about a tenth.", "Spin–orbit coupling is left out, which can move the gradients at and beside Bi and Te. In our tests it moved some heavy elements' by next to nothing, and Bi's in Bi₂Se₃ by over half.", "The remaining notes are on the crystal's structure and ground state.", "Without spin–orbit coupling, the gap in r²SCAN+rVV10 of a compound of Pb, Bi or Po can be far wider than the real one, as it is in PbTe and Bi₂Te₃.", "With spin–orbit coupling a gap in r²SCAN+rVV10 is usually too narrow, so it needn't be nearer the real one than the gap without."], "values": {"sites": {"K1": {"Vzz_1e21_V_per_m2": -0.84, "asymmetry": 0.18, "isotope": "39K", "quadrupole_coupling_size_MHz": 1.22, "highest_NQR_line_MHz": 0.615}, "K2": {"Vzz_1e21_V_per_m2": -0.83, "asymmetry": 0.09, "isotope": "39K", "quadrupole_coupling_size_MHz": 1.22, "highest_NQR_line_MHz": 0.609}, "Y": {"Vzz_1e21_V_per_m2": 0.98, "asymmetry": 0.16}, "Bi": {"Vzz_1e21_V_per_m2": -2.46, "asymmetry": 0.02, "Vzz_axis": "at 56° to its shortest bond (to Te)", "isotope": "209Bi", "quadrupole_coupling_size_MHz": 25.1, "highest_NQR_line_MHz": 4.19}, "Te1": {"Vzz_1e21_V_per_m2": -20.6, "asymmetry": 0.08}, "Te2": {"Vzz_1e21_V_per_m2": -20.5, "asymmetry": 0.11}}}, "structure": {"cell": {"a": 7.833, "b": 13.566, "c": 8.531, "beta": 107.82}, "sites": [["K", "2a", 0, 0, 0], ["K", "4g", 0, 0.3307, 0], ["Y", "2d", 0, 0.5, 0.5], ["Bi", "4h", 0, 0.1663, 0.5], ["Te", "4i", 0.2422, 0, 0.7142], ["Te", "8j", 0.2356, 0.3353, 0.7131]], "relaxed_in": "r²SCAN+rVV10", "starting_structure": "a calculated one from the Alexandria database"}, "ground_state": {"method": "r²SCAN+rVV10", "program": "dft", "energy_above_hull_meV_per_atom": 3, "magnetic_order": "none"}, "notes_on_the_results": {"notes": ["By Löwdin's projections, Bi's p orbital along the axis of Vzz holds 0.84 electrons, and the two across it 0.81 each on average. These counts move charge from anions to cations, so they compare only between sites with like neighbours, and to about 0.03 electron. In our tests an imbalance of under 0.2 electron followed the gradient poorly."]}, "run_times": {"this_property": ["r²SCAN+rVV10 single point with electric field gradients (12 atoms, 100 k-points, 800 eV cutoff): 33 s on 16 vCPUs (AMD EPYC).", "r²SCAN+rVV10 single point (12 atoms, 100 k-points): 10 s on 16 vCPUs (AMD EPYC).", "Together these used 11 vCPU-minutes."]}}